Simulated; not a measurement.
{"formula": "Cs2Bi2MnS5", "space_group": "Pnma", "property": "orbital make-up of the electronic states", "method": {"name": "r²SCAN+rVV10, with Löwdin's projections of the states", "program": "our DFT code", "known_error": "In our tests on 61 crystals, our DFT code and VASP agreed within 0.05 eV on a centre and 1 point on a share nine times in ten, but another choice of orbitals often changes a share by 10 to 60% of itself, and typically moves a centre by 0.1 eV, or by 0.3 for an early metal's d and 0.7 for a metal's p."}, "notes": ["Our DFT code projects the states on free atoms' orbitals, made orthogonal by Löwdin's method, and our own script averages over energy, so counts and shares are approximate.", "A shell's centre is the mean energy of the middle 80% of its filled states, over all its element's atoms, and its marks are the means around their 10% and 90% points. Its count includes its share of the bonds, so a formally empty shell has one too.", "Energies are from the valence-band top, and states are counted down to −12 eV, or −17 for Cs 5p, Bi 6s, Bi 6p and S 3p. A shell may have gaps between its marks, so its centre is a mean and needn't be a level. Weight in a distant band can pull a mark far out, and the centre too.", "The shares of the highest filled and the lowest empty state are means over any states that are degenerate with them. Those within 0.3 eV can differ, since a flatter band nearby can outweigh that state.", "The rest of the states lies in shells that aren't named, such as most elements' outer s, or in no orbital, as between the atoms. Most metals' empty p shells aren't projected on, so their neighbours' counts and shares take in part of that weight.", "The empty d shell of Cs isn't projected on, so the other atoms' shares take in part of that weight.", "These states are calculated without spin–orbit coupling, which would split Bi 6p and Cs 5p.", "The remaining notes are on the crystal's structure and ground state.", "Without spin–orbit coupling, the gap in r²SCAN+rVV10 of a compound of Pb, Bi or Po can be far wider than the real one, as it is in PbTe and Bi₂Te₃.", "With spin–orbit coupling a gap in r²SCAN+rVV10 is usually too narrow, so it needn't be nearer the real one than the gap without.", "r²SCAN+rVV10 can choose the wrong magnetic order, or give one to a crystal that really has none."], "caution": "The crystal's structure or ground state is in some doubt; see the notes after the results.", "structure": {"cell": {"a": 15.835, "b": 4.121, "c": 18.28}, "sites": [["Cs", "4c", 0.0069, 0.25, 0.1233], ["Cs", "4c", 0.4626, 0.25, 0.8831], ["Bi", "4c", 0.2529, 0.25, 0.5169], ["Bi", "4c", 0.2923, 0.25, 0.1973], ["Mn", "4c", 0.2083, 0.25, 0.8549], ["S", "4c", 0.1067, 0.25, 0.7557], ["S", "4c", 0.139, 0.25, 0.9722], ["S", "4c", 0.2123, 0.25, 0.3446], ["S", "4c", 0.3186, 0.25, 0.6491], ["S", "4c", 0.3652, 0.25, 0.0616]], "relaxed_in": "r²SCAN+rVV10", "starting_structure": "a calculated one from the Materials Project"}, "values": {"filled_shells": {"Cs 5p": {"electrons_per_atom": 6.0, "centre_eV": -8.05, "lower_mark_eV": -8.5, "upper_mark_eV": -7.7}, "Bi 6s": {"electrons_per_atom": 2.0, "centre_eV": -9.8, "lower_mark_eV": -13.3, "upper_mark_eV": -2.7}, "Bi 6p": {"electrons_per_atom": 2.2, "centre_eV": null, "lower_mark_eV": null, "upper_mark_eV": -2.1}, "Mn 3d": {"electrons_per_atom": 5.4, "centre_eV": -2.11, "lower_mark_eV": -3.4, "upper_mark_eV": -0.3}, "S 3p": {"electrons_per_atom": 4.9, "centre_eV": -2.03, "lower_mark_eV": -4.2, "upper_mark_eV": -0.4}}, "shares_within_0.3_eV_of_the_valence_band_top_percent": {"S 3p": 66, "Mn 3d": 25, "Bi 6s": 4, "Bi 6p": 1, "the rest": 4}, "shares_within_0.3_eV_of_the_conduction_band_bottom_percent": {"Bi 6p": 57, "S 3p": 16, "Mn 3d": 6, "Bi 6s": 1, "the rest": 20}, "shares_of_the_highest_filled_state_percent": {"S 3p": 65, "Mn 3d": 29, "Bi 6s": 2, "Bi 6p": 1, "the rest": 4}, "shares_of_the_lowest_empty_state_percent": {"Bi 6p": 58, "S 3p": 14, "Mn 3d": 6, "Bi 6s": 1, "the rest": 21}}, "ground_state": {"method": "r²SCAN+rVV10", "program": "our DFT code", "energy_above_hull_meV_per_atom": 1, "magnetic_order": "antiferromagnetic"}, "notes_on_the_results": {"notes": ["Part of Bi 6p lies far down, among the s bands, which pull its lower mark down to −11.9 eV, and can pull its centre too, which comes out at −4.16 eV, so neither is given as a value.", "The highest energy at which Cs 5p holds most of the states is −7.47 eV, and the next band begins 3.10 eV above that.", "The remaining notes are on the crystal's structure and ground state.", "The ground state's band edges weren't searched for again with spin–orbit coupling, so its gap with that may be too wide."]}, "run_times": {"this_property": ["Our DFT code, r²SCAN+rVV10 single point with density of states (80 atoms, 48 k-points, 147-point k-mesh for the density of states, spin-polarised): 44 min on 32 vCPUs (AMD EPYC)."]}}